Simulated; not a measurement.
{"formula": "MgZn7O8", "space_group": "Cm", "property": "point defect", "of": {"defect": "Mg on Zn's site", "site": ["Zn", "2a", 0.5832, 0, 0.6656]}, "method": {"name": "r²SCAN supercell at one k-point, searched from several starting structures in PBEsol, corrected for its size, and set against HSE06's band edges", "program": "VASP 6.6.1, with our DFT code for the band edges and the permittivity, and pydefect 0.10.1 for the correction", "known_error": "This sort of defect wasn't checked systematically, but donors' levels deeper than 0.1 eV were 0.4 eV from measured ones on average, and anion vacancies' 0.6 eV; formation energies were 0.5 eV off for Schottky and Frenkel pairs, nearly all in halides, and a like calculation of neutral oxygen vacancies was 0.8 eV off."}, "notes": ["O₂ is taken as no richer than at 1000 K and 1 bar, and all else is at 0 K.", "An electron that might trap itself beside it wasn't sought. Only the nearest neighbours are listed, so longer bonds may be left out. HSE06 often makes so wide a gap too narrow, by a few tenths of an eV or, in the widest, by over 2 eV, so levels may lie further from one edge or both than is given, and one just inside the true gap may be missed. The edges' error also passes into the formation energies of charged states, and of those with a shallow or localised carrier.", "The remaining notes are on the crystal's structure and ground state.", "The gap of an oxide of Zn, Cd, In or tetravalent Sn in r²SCAN is often half the real one."], "caution": "Some of these results are doubtful; see the notes after them.", "structure": {"cell": {"a": 10.398, "b": 6.478, "c": 7.649, "beta": 132.82}, "sites": [["Mg", "2a", 0, 0, 0], ["Zn", "2a", 0.0854, 0, 0.6678], ["Zn", "2a", 0.5023, 0, 0.0019], ["Zn", "2a", 0.5832, 0, 0.6656], ["Zn", "4b", 0.2499, 0.2514, 0.4994], ["Zn", "4b", 0.3349, 0.2482, 0.167], ["O", "2a", 0.1894, 0, 0.9999], ["O", "2a", 0.2754, 0, 0.6672], ["O", "2a", 0.6926, 0, 0.0006], ["O", "2a", 0.775, 0, 0.6682], ["O", "4b", 0.0245, 0.2493, 0.166], ["O", "4b", 0.441, 0.2505, 0.5001]], "relaxed_in": "r²SCAN", "starting_structure": "an ordered model of a disordered alloy, made by putting other elements into a structure from the Materials Project or the Crystallography Open Database and relaxing it with the learned potential PET-OMat"}, "values": {"host_band_gap_eV": 2.82, "stable_charges": [0], "transition_levels": [], "formation_energy_with_fermi_level_at_valence_band_top_eV": {"0": 0.11}, "formation_energy_with_fermi_level_in_mid_gap_eV": 0.11, "growth_for_these_energies": {"favours_the_defect": "most", "chemical_potentials_from_elements_at_0_K_eV": {"Mg": -4.85, "Zn": -2.17}, "in_equilibrium_with": ["the phases into which the crystal would decompose, in its place", "solid MgO from the Materials Project"]}}, "ground_state": {"method": "r²SCAN", "program": "our DFT code", "energy_above_hull_meV_per_atom": 12, "magnetic_order": "none"}, "notes_on_the_results": {"notes": ["Charges from +2 to −2 were calculated, in a supercell of 64 atoms whose images lie 10.0 Å apart. There, at one mean-value k-point, away from Γ, VASP relaxed 17 defect structures with PBEsol, and then, with r²SCAN, the best at each charge that the defect held. A relaxation stops, often at its first step in the second functional, once it is predicted to gain under 4 meV more in the first or 8 meV in the second, and that gain is counted. One that runs out of steps may have up to 50 meV left. The size correction (after Kumagai and Oba) uses a static permittivity of 8.2 to 9.1 by axis. Of three sites it is on the one that is lowest at a charge of 0, by 0.00 and 0.01 eV in PBEsol. Its other charges were started only there, and on another site its levels may differ. Of the five sites that Zn has, only three were calculated.", "Aligned by the mean electrostatic potential, HSE06's valence-band top lies 0.92 eV below r²SCAN's, and its conduction-band bottom 0.36 eV above r²SCAN's, whose gap is 1.54 eV with the supercell's settings. Unless it is said below, a deep level stays put while those edges move, so its depth changes by that edge's shift.", "The defect is neutral at every Fermi level, with no level in the gap.", "At a charge of 0, it has 4 O at 1.97 Å, where Zn had 4 O at 1.97 Å.", "These energies put the crystal 12 meV per atom above its competing phases of other formulas, which is within the functional's error, so it is taken as level with them, which narrows the chemical potentials' range or fixes them.", "With the Fermi level at the valence-band top, the formation energy is 1.91 eV at a charge of +2. By these runs that charge is never stable, and in a larger cell the defect may not keep it."]}, "run_times": {"this_property": ["Our DFT code, r²SCAN single point (16 atoms, 45 k-points): 9 s on 4 vCPUs (AMD EPYC 9R45).", "Our DFT code, HSE06 single point (16 atoms, 45 k-points): 49 s on 16 vCPUs (Intel Xeon 6975P-C).", "Our DFT code, r²SCAN single point with band energies (16 atoms, 100 k-points, bands at 4 k-points): 26 s on 4 vCPUs (Intel Xeon 6975P-C).", "Our DFT code, r²SCAN DFPT Γ-point phonons, permittivity and Born charges with their ground state (16 atoms, 96 k-points, 336-point k-mesh for the density and further k-points of its own for the field's response): 19 min on 4 vCPUs (Intel Xeon Platinum 8488C).", "pydefect, finite-size charge corrections, 14 runs: 2 to 3 s each on 4 vCPUs, summing to 34 s.", "Its runs, timed or not, include those on the perfect crystal, and any on an element, but not those behind its hull of competing phases."]}}